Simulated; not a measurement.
{"formula": "LaInGeS4", "space_group": "P2_1", "property": "point defect", "of": {"defect": "F on S's site", "site": ["S", "2a", 0.0147, 0.2599, 0.7778]}, "method": {"name": "r²SCAN+rVV10 supercell at one k-point, searched from several starting structures in PBEsol, corrected for its size, and set against HSE06's band edges", "program": "VASP 6.6.1, with our DFT code for the band edges and the permittivity, and pydefect 0.10.1 for the correction"}, "notes": ["Charges from +1 to −1 were calculated, in a supercell of 56 atoms whose images lie 11.3 Å apart. There, at one mean-value k-point, away from Γ, VASP relaxed twelve defect structures with PBEsol, and then, with r²SCAN+rVV10, the best at each charge that the defect held. A relaxation stops, often at its first step in the second functional, once it is predicted to gain under 4 meV more in the first or 8 meV in the second, and that gain is counted. One that runs out of steps may have up to 50 meV left. The size correction (after Kumagai and Oba) uses a static permittivity of 15.1 to 19.4 by axis. Of three sites it is on the one that is lowest at a charge of +1, by 0.05 and 0.12 eV in PBEsol. Its other charges were started only there, and on another site its levels may differ. Of the four sites that S has, only three were calculated.", "Only the nearest neighbours are listed, so longer bonds may be left out.", "The remaining notes are on the crystal's structure and ground state.", "The gap in r²SCAN+rVV10 is typically 20 to 30% too narrow, by our tests."], "caution": "Some of these results are doubtful; see the notes after them.", "structure": {"cell": {"a": 6.658, "b": 6.712, "c": 8.517, "beta": 107.42}, "sites": [["La", "2a", 0.2355, 0, 0.0554], ["In", "2a", 0.2801, 0.0933, 0.5676], ["Ge", "2a", 0.2111, 0.5316, 0.8064], ["S", "2a", 0.0244, 0.2744, 0.2364], ["S", "2a", 0.0147, 0.2599, 0.7778], ["S", "2a", 0.4046, 0.5675, 0.0688], ["S", "2a", 0.4103, 0.5181, 0.6423]], "relaxed_in": "r²SCAN+rVV10", "starting_structure": "a calculated one from the Open Quantum Materials Database"}, "values": {"host_band_gap_eV": 2.17, "stable_charges": [1, -1], "transition_levels": [{"charges": "+1/-1", "above_valence_band_eV": 0.83, "below_conduction_band_eV": 1.34}], "formation_energy_with_fermi_level_at_valence_band_top_eV": {"+1": 0.5, "-1": 2.16}, "formation_energy_with_fermi_level_in_mid_gap_eV": 1.07, "growth_for_these_energies": {"favours_the_defect": "most", "chemical_potentials_from_elements_at_0_K_eV": {"F": -4.25, "S": -0.63}, "in_equilibrium_with": ["the phases into which the crystal would decompose, in its place", "elemental Ge", "solid InGeS₃ from our own calculations", "solid La₉InGe₃S₂₁ (structure by analogy)", "solid LaSF from the Materials Project"]}}, "ground_state": {"method": "r²SCAN+rVV10", "program": "our DFT code", "energy_above_hull_meV_per_atom": 126, "magnetic_order": "none"}, "notes_on_the_results": {"notes": ["Aligned by the mean electrostatic potential, HSE06's valence-band top lies 0.21 eV below r²SCAN+rVV10's, and its conduction-band bottom 0.23 eV above r²SCAN+rVV10's, whose gap is 1.73 eV with the supercell's settings. Unless it is said below, a deep level stays put while those edges move, so its depth changes by that edge's shift.", "The level (+1/−1) takes more than one electron at once (negative U), and there the charge 0 lies 0.10 eV higher with its hole self-trapped (and its self-interaction taken out).", "At a charge of +1, it has 1 Ge at 1.99 Å and 2 La at 2.60 to 2.66 Å, where S had 1 Ge at 2.21 Å and 2 La at 2.96 Å, and lies 0.8 Å off the site. At a charge of −1, it has 2 La at 2.30 to 2.33 Å and 1 Ge at 2.66 Å, where S had 1 Ge at 2.21 Å and 2 La at 2.96 Å, and lies 1.1 Å off the site.", "These energies put the crystal 126 meV per atom above its competing phases of other formulas, so it is taken as level with them, which narrows the chemical potentials' range or fixes them.", "The following capture's numbers are only for information, and aren't settled, since one of its two states is never stable. At a charge of 0 the defect can capture an electron from the conduction-band bottom, which frees 1.44 eV. The atoms then move, by 5.9 amu^½ Å in mass-weighted distance, and give 0.69 eV to phonons, so the emission peaks at 0.75 eV. Of that relaxation, 0.15 eV is the correction for the cell's size, mostly for the ions' polarisation beyond it. The motion and its forces are only those within the cell. By the forces that set off that motion, the phonons' mean energy is 27 meV, and so the Huang–Rhys factor is 25. That makes the band 0.32 eV wide at half its height in the cold, and 0.47 eV at 300 K. The two states' parabolas cross 0.20 eV up, which is the classical barrier to capture without light. Any error in HSE06's gap passes into these energies. This capture is at the level (0/−1), 0.73 eV above the valence-band top and 1.44 eV below the conduction-band bottom. That isn't among the levels above, since the state at a charge of 0 misses being stable by 0.10 eV where it comes nearest. In that state the hole traps itself. 34% of its orbital is on one Ge, with 32% in all on three S and 8% on one In, up to 5.1 Å away. The Ge's 3 bonds to S, of 2.36 to 2.40 Å, shorten by between 0.08 and 0.12 Å. The Ge moves 0.32 Å relative to those neighbours.", "Much of the conduction-band bottom lies on La, whose 4f levels r²SCAN+rVV10 misplaces, so the defect's levels are less sure than usual.", "With the Fermi level at the valence-band top, the formation energy is 1.43 eV at a charge of 0. By these runs that charge is never stable.", "F₂ is taken as no richer than at 1000 K and 1 bar, and all else is at 0 K. With the Fermi level less than 0.01 eV below the conduction-band bottom its energy is below zero, so it would form until it had pushed the Fermi level back. No growth is in equilibrium with so unstable a crystal. Its own atoms' chemical potentials are on average 0.13 eV higher than those that are used, and one element's may be many times that, which would shift the formation energies, but not the levels.", "The remaining notes are on the crystal's structure and ground state.", "The crystal's relaxation moved far from the starting structure."], "on_the_method": {"known_error": "Twenty donors' levels were 0.15 eV from measured ones on average, but the seven deeper than 0.1 eV were 0.4 off and the worst 1.4; formation energies were 0.5 eV off for Schottky and Frenkel pairs, nearly all in halides, and a like calculation of neutral oxygen vacancies was 0.8 eV off."}}, "run_times": {"this_property": ["Our DFT code, r²SCAN single point (14 atoms, 24 k-points): 12 s on 4 vCPUs (AMD EPYC).", "Our DFT code, r²SCAN single point (14 atoms, 120 k-points): 12 s on 16 vCPUs (AMD EPYC).", "Our DFT code, r²SCAN single point with band energies, 2 runs (14 atoms, 24 k-points): 17 s (bands at 74 k-points) and 19 s (bands at 85 k-points) on 16 vCPUs (AMD EPYC).", "Our DFT code, r²SCAN single point with band energies (14 atoms, 60 k-points, bands at 4 k-points): 20 s on 4 vCPUs (AMD EPYC).", "Our DFT code, HSE06 single point with band energies (14 atoms, 24 k-points, bands at 4 k-points): 2.7 min on 16 vCPUs (AMD EPYC).", "Our DFT code, r²SCAN DFPT Γ-point phonons, permittivity and Born charges with their ground state (14 atoms, 48 k-points, further k-points of its own for the field's response): 83 s on 16 vCPUs (AMD EPYC).", "pydefect, finite-size charge corrections, 14 runs: 2 to 4 s each on 4 vCPUs, summing to 33 s.", "Its runs, timed or not, include those on the perfect crystal, and any on an element, but not those behind its hull of competing phases."]}}